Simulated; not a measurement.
{"formula": "InI2F", "space_group": "Immm", "property": "band gap", "method": {"name": "HSE06, without phonons or spin–orbit coupling, but for the values that name the coupling", "program": "dft", "known_error": "In our tests on 31 oxides and halides of Zn, Cd, Ga, In, Ge, Sn or Sb, HSE06's gap was nearly always narrower than the measured one, by 0.55 eV on average."}, "notes": ["HSE06's band edges were sought on its k-mesh, at points where the ground state's bands lie at or near their edges, and where its own levels pointed to a narrower gap. So a place that symmetry doesn't fix is usually taken from those bands, and is only rough.", "The change that spin–orbit coupling makes to the gap is from HSE06 made self-consistent with it.", "Coordinates of k are in the reciprocal axes of the conventional cell."], "values": {"band_gap_eV": 2.24, "gap_type": "indirect, but nearly direct", "valence_top_at": "near k = (0.29, 0, 1)", "conduction_bottom_at": "near k = (0.41, 0, 1)", "least_direct_gap_eV": 2.26, "least_direct_gap_at": "near k = (0.41, 0, 1)", "band_gap_with_spin_orbit_eV": 2.0, "gap_type_with_spin_orbit": "indirect", "least_direct_gap_with_spin_orbit_eV": 2.25}, "structure": {"cell": {"a": 4.101, "b": 4.261, "c": 13.988}, "sites": [["In", "2a", 0, 0, 0], ["I", "4j", 0.5, 0, 0.1449], ["F", "2d", 0.5, 0, 0.5]], "relaxed_in": "r²SCAN+rVV10", "starting_structure": "a calculated one from the Alexandria database"}, "ground_state": {"method": "r²SCAN+rVV10", "program": "dft", "energy_above_hull_meV_per_atom": 22, "band_gap_eV": 1.63, "band_gap_with_spin_orbit_eV": 1.48, "magnetic_order": "none"}, "notes_on_the_results": {"notes": ["At their nearest, the two edges' k-points lie 0.19 Å⁻¹ apart."]}, "run_times": {"this_property": ["HSE06 single point with band energies, 2 runs (4 atoms, bands at 2 k-points): 9 s (72 k-points) and 9 s (32 k-points) on 16 vCPUs (Intel Xeon).", "HSE06+SOC single point with band energies (4 atoms, 32 k-points, bands at 2 k-points): 31 s on 16 vCPUs (Intel Xeon).", "Together these used 13 vCPU-minutes."]}}